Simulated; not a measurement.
{"formula": "Mg2Al2Te2Se3", "space_group": "P-3m1", "property": "lattice thermal conductivity", "of": {"temperature_K": 600}, "method": {"name": "the phonons' Boltzmann equation with three-phonon, four-phonon and isotope scattering, and wave-like tunnelling between branches, on forces from r²SCAN+rVV10", "program": "The DFT code, phono3py 4.13 and FourPhonon 1.3, with our own scripts for the force constants", "known_error": "In our test of r²SCAN+rVV10 near 300 K on 14 crystals of layers or chains, and none of molecules, it was typically a factor of 1.4 from the measured value, and mostly too high."}, "notes": ["The crystal is taken as perfectly ordered, and any mixing of its elements on one kind of site, as in a solid solution, would usually lower the conductivity, and greatly if their masses differ widely.", "The conductivity is a mean over directions, for the perfect lattice as it is at 0 K, whether or not that survives to this temperature.", "The force constants were fitted to the forces in 100 randomly displaced supercells, with Born charges found by perturbation theory with r²SCAN.", "The strongest bonds set the cubic forces' share, which says little of a loosely held atom.", "The carriers' medians are weighted by the heat that each mode carries, and that of the free path needn't be the product of the other two. These medians follow whichever modes still carry the heat, so more scattering can raise them.", "Branches are counted from the lowest at each wavevector.", "The phonons' mesh has 867 wavevectors, and a listed mode's share of the heat is that of all its equivalent wavevectors together. The modes nearest Γ also stand for the longer waves that the mesh misses, so their shares, and those of the lowest frequencies, depend on the mesh. The four-phonon rates are sampled at random, so the lifetime and share of a mode that is scattered mostly that way can be far off.", "Tunnelling between branches is in the conductivity, and is left out of the shares of the heat and of the medians.", "An element's sites are numbered in the order in which the structure lists them.", "Wavevectors q are in the reciprocal axes of the conventional cell.", "The values leave out spin–orbit coupling.", "The remaining notes are on the crystal's structure and ground state.", "The gap in r²SCAN+rVV10 is typically 20 to 30% too narrow, by our tests.", "With spin–orbit coupling a gap in r²SCAN+rVV10 is usually too narrow, so it needn't be nearer the real one than the gap without."], "caution": "Some of these results are doubtful; see the notes after them.", "structure": {"cell": {"a": 4.038, "c": 16.566}, "sites": [["Mg", "2d", "1/3", "2/3", 0.0943], ["Al", "2d", "1/3", "2/3", 0.6854], ["Te", "2d", "1/3", "2/3", 0.3907], ["Se", "1a", 0, 0, 0], ["Se", "2d", "1/3", "2/3", 0.8241]], "relaxed_in": "r²SCAN+rVV10", "starting_structure": "a calculated one, made by putting other elements into a structure from the Materials Project or the Crystallography Open Database and relaxing it with the learned potential PET-OMat"}, "values": {"conductivity_W_per_m_K": 1.6, "conductivity_by_axis_W_per_m_K": {"a": 2.2, "b": 2.2, "c": null}, "isotopically_pure_conductivity_W_per_m_K": 1.7, "conductivity_in_100_nm_grains_W_per_m_K": 1.4, "frequency_below_which_heat_is_carried_in_100_nm_grains_cm-1": {"50%": 59, "90%": 105}, "percent_of_heat_by_the_lowest_three_branches_in_100_nm_grains": 40, "lattice_thermal_diffusivity_mm2_per_s": 1.1, "isochoric_heat_capacity_MJ_per_m3_K": 1.56, "heat_carriers": {"median_free_path_nm": 12, "median_speed_km_per_s": 2.0, "median_lifetime_ps": 5.4, "percent_of_heat_capacity_that_carries_half_the_heat": 2.0}, "frequency_below_which_heat_is_carried_cm-1": {"50%": 54, "90%": 100}, "percent_of_heat_by_frequency_cm-1": {"0 to 25": 16, "25 to 50": 28, "50 to 75": 28, "75 to 100": 17, "100 to 125": 4, "125 to 150": 1, "150 to 175": 0, "175 to 200": 0, "200 to 225": 0, "over 225": 5}, "percent_of_heat_by_branch": {"1": 13, "2": 18, "3": 15, "4": 11, "5": 7, "6": 8, "7 to 27": 28}, "modes_that_carry_the_most_heat": [{"branch": 3, "at": "q = (1/17, 0, 0)", "equivalent_wavevectors": 6, "frequency_cm-1": 25, "speed_km_per_s": 4.3, "lifetime_ps": 17, "percent_of_heat": 4.3}, {"branch": 2, "at": "q = (1/17, 0, 0)", "equivalent_wavevectors": 6, "frequency_cm-1": 14, "speed_km_per_s": 2.5, "lifetime_ps": 44, "percent_of_heat": 3.7}, {"branch": 1, "at": "q = (1/17, 0, 0)", "equivalent_wavevectors": 6, "frequency_cm-1": 10, "speed_km_per_s": 2.0, "lifetime_ps": 51, "percent_of_heat": 3.0}, {"branch": 3, "at": "q = (0, 1/17, 1/3)", "equivalent_wavevectors": 6, "frequency_cm-1": 27, "speed_km_per_s": 3.3, "lifetime_ps": 13, "percent_of_heat": 2.2}, {"branch": 1, "at": "q = (0, 1/17, 1/3)", "equivalent_wavevectors": 6, "frequency_cm-1": 18, "speed_km_per_s": 2.2, "lifetime_ps": 27, "percent_of_heat": 1.9}, {"branch": 2, "at": "q = (1/17, 1/17, 1/3)", "equivalent_wavevectors": 12, "frequency_cm-1": 28, "speed_km_per_s": 2.5, "lifetime_ps": 13, "percent_of_heat": 1.9}, {"branch": 4, "at": "q = (1/17, 1/17, 1/3)", "equivalent_wavevectors": 12, "frequency_cm-1": 41, "speed_km_per_s": 2.3, "lifetime_ps": 16, "percent_of_heat": 1.7}, {"branch": 3, "at": "q = (1/17, 0, 1/3)", "equivalent_wavevectors": 6, "frequency_cm-1": 27, "speed_km_per_s": 3.3, "lifetime_ps": 16, "percent_of_heat": 1.7}], "heat_capacity_weighted_anharmonic_linewidth_percent_of_frequency": 7.7, "cubic_forces_at_classical_thermal_displacements_percent_of_harmonic": 28, "four_phonon_percent_of_heat_carrying_phonons_scattering": 17, "tunnelling_percent_of_conductivity": 11}, "ground_state": {"method": "r²SCAN+rVV10", "program": "dft", "energy_above_hull_meV_per_atom": 3, "magnetic_order": "none"}, "notes_on_the_results": {"notes": ["The lowest value by direction isn't settled, since much of it is tunnelling between modes, which this method overestimates across weakly bound layers or chains. So only the highest counts as a value.", "The conductivity would be 23% higher without four-phonon scattering, and 2% lower in the relaxation-time approximation.", "Our own correction for the longest sound waves, which phono3py's mesh samples poorly, gives 8% of the conductivity.", "The grains' walls are taken to scatter every phonon. The conductivity in grains includes 0.19 W/(m K) of tunnelling, which was calculated again with the walls' scattering added to the modes' widths.", "Tunnelling isn't calculated again for the mean values without four-phonon scattering and with one isotope of each element, but is held at 0.18 W/(m K).", "By the fitted force constants, the lowest optical mode at Γ is 31 cm⁻¹, moving the atoms mostly perpendicular to c, with 77% of its kinetic energy on Te and 16% on Al; and the lowest mode of the waves that double the cell, at A, is 12 cm⁻¹, moving the atoms mostly perpendicular to c, with 45% of its kinetic energy on Se (31% on Se2 and 14% on Se1), 37% on Te and 10% on Mg. Under 40 cm⁻¹ the fit can be off by tens of cm⁻¹, and can hide a weak instability. A mode can be low because its atoms are heavy, so these shares needn't show which atom is held most loosely.", "At 600 K its phonons are strongly damped. Heat then also shifts their frequencies, which is left out, and can change the value by a third or more.", "A separate calculation of its harmonic spectrum, by frozen waves, found no imaginary mode at its own wavevectors."]}, "run_times": {"this_property": ["Drawing of randomly displaced supercells: 1 s on 4 vCPUs (AMD EPYC).", "r²SCAN+rVV10 single point, 84 runs: from 7 s (45 atoms, 4 k-points) to 27 s (45 atoms, 24 k-points) on 16 vCPUs (AMD EPYC), summing to 15 min.", "r²SCAN+rVV10 single point, 20 runs: from 17 s to 24 s (both of those: 27 atoms, 9 k-points) on 4 vCPUs (AMD EPYC), summing to 6.7 min.", "r²SCAN DFPT permittivity and Born charges with their ground state (9 atoms, 98 k-points, further k-points of its own for the field's response): 69 s on 4 vCPUs (Intel Xeon 6975P-C).", "phono3py and FourPhonon, phonon Boltzmann transport with three-phonon scattering and randomly sampled four-phonon processes, after a fit of force constants to given forces (9 atoms, 867 three-phonon q-points): 2.2 min on 16 vCPUs (AMD EPYC).", "Together these used 5.1 vCPU-hours."]}}